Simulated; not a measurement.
{"formula": "TlFeO2Br2", "space_group": "Pmm2", "property": "band gap", "method": {"name": "HSE06, without phonons or spin–orbit coupling, but for the values that name the coupling", "program": "dft", "known_error": "In our tests on 44 magnetic insulators of 3d metals, HSE06 missed the measured gap, mostly an edge of absorption, by 0.7 eV on average, and was usually too wide."}, "notes": ["Whether the gap is direct is judged in the zone of the magnetic cell, which is twice as large as the crystal's primitive cell and folds its bands.", "That is with the moments along c, and is only an estimate, since a magnet's band edges may be other states in the two methods.", "The remaining notes are on the crystal's structure and ground state.", "r²SCAN+U+rVV10 can choose the wrong magnetic order, or give one to a crystal that really has none."], "values": {"band_gap_eV": 2.42, "gap_type": "indirect", "least_direct_gap_eV": 2.64, "band_gap_with_spin_orbit_eV": 2.34, "sizes_of_the_largest_moments_within_atomic_spheres_μB": {"Fe": 3.94}}, "structure": {"cell": {"a": 3.6, "b": 3.882, "c": 8.664}, "sites": [["Tl", "1a", 0, 0, 0], ["Fe", "1d", 0.5, 0.5, 0.2377], ["O", "1b", 0, 0.5, 0.105], ["O", "1c", 0.5, 0, 0.1812], ["Br", "1b", 0, 0.5, 0.4496], ["Br", "1c", 0.5, 0, 0.7675]], "relaxed_in": "r²SCAN+U+rVV10 (U = 2.5 eV on Fe)", "starting_structure": "a calculated one from the Open Quantum Materials Database"}, "ground_state": {"method": "r²SCAN+U+rVV10", "program": "dft", "energy_above_hull_meV_per_atom": 156, "band_gap_eV": 1.75, "band_gap_with_spin_orbit_eV": 1.67, "magnetic_order": "antiferromagnetic"}, "notes_on_the_results": {"notes": ["The gap with spin–orbit coupling is HSE06's, less the 0.08 eV that the coupling takes from the gap in r²SCAN+U+rVV10 on this structure."]}, "run_times": {"this_property": ["HSE06 single point with band energies (12 atoms, 32 k-points, bands at 4 k-points, spin-polarised): 28 s on 16 vCPUs (Intel Xeon)."]}}